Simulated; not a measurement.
{"formula": "Pd6Au5In", "space_group": "Immm", "property": "Bader charges", "method": {"name": "r²SCAN, with Bader's analysis of the density", "program": "our DFT code", "known_error": "In our tests on over 100 crystals, our DFT code's and VASP's mean charges of an element differed by 0.01 e in the median, and by about 0.3 e at most, in perchlorates, where our DFT code's match a calculation with all the electrons."}, "notes": ["Sites are numbered by element in the order of the structure's list, and are given only where an element's atoms differ by 0.05 e or more.", "A Bader charge is not an oxidation state: in a salt it's usually smaller, and in an alloy it also counts how the atoms share the space.", "Our own script averages the atoms' charges, and gives any maximum of the density on a bond between two like atoms of a non-metal or metalloid to those atoms.", "Electrons between the atoms, as in an electride, count as an atom's unless the density has a maximum there.", "The values leave out spin–orbit coupling."], "structure": {"cell": {"a": 4.249, "b": 7.279, "c": 12.693}, "sites": [["Pd", "4g", 0, 0.2555, 0], ["Pd", "8l", 0, 0.2471, 0.3349], ["Au", "2b", 0, 0.5, 0.5], ["Au", "4i", 0, 0, 0.1654], ["Au", "4j", 0.5, 0, 0.3295], ["In", "2c", 0.5, 0.5, 0]], "relaxed_in": "r²SCAN", "starting_structure": "a calculated one from the Alexandria database"}, "values": {"mean_charges_e": {"Pd": -0.02, "Au": -0.15, "In": 0.91}, "charges_of_unlike_sites_e": {"Pd1": -0.07, "Pd2": 0.0, "Au1": -0.12, "Au2": -0.12, "Au3": -0.21}, "mean_basin_volumes_Å3": {"Pd": 15.6, "Au": 17.7, "In": 14.4}}, "ground_state": {"method": "r²SCAN", "program": "our DFT code", "energy_above_hull_meV_per_atom": 1, "magnetic_order": "none"}, "run_times": {"this_property": ["Our DFT code, r²SCAN single point with Bader charges (12 atoms, 480 k-points): 18 s on 16 vCPUs (AMD EPYC)."]}}